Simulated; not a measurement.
{"formula": "Tb5O4(SeO3)2Cl3", "space_group": "C2/m", "property": "barrier to an ion's migration", "of": {"ion": "Cl", "charge": -1, "mechanism": "interstitial", "path": "the easiest"}, "method": {"name": "HSE06 in a supercell, on paths from nudged elastic bands in the learned potential PET-OMat", "program": "Our DFT code, with UPET 0.3.1 and ASE 3.30 for the paths", "known_error": "In our tests on 21 barriers of charged defects in insulators, nearly all of them vacancies, HSE06 missed the measured one by 0.16 eV on average and was too low in 17, where r²SCAN missed by 0.13 eV."}, "notes": ["The barrier is the least energy, above the lowest form of one isolated interstitial, at which the hops that were found join into an endless path. The energy to make the interstitial, its binding to other defects, and zero-point motion are left out.", "The potential's own figures and the hops' lengths come from structures that the learned potential PET-OMat relaxed and DFT didn't. The potential was trained on PBE, and has no notion of charge.", "HSE06 samples the supercell's whole zone with one special k-point.", "The limiting hop is that of DFT's path, and needn't be the one that sets the potential's own barrier.", "Within one search, any second potential only recalculates the energies, with no atom moved, and its figures aren't given here.", "An element's sites are numbered in the order in which the structure lists them.", "The search follows a limited number of forms and hops, and can miss a lower path.", "Fixed settings of the search for hops, unless a run says otherwise: BFGS relaxes the defect's forms to 0.015 eV/Å or for 150 steps, whichever comes first. Each hop is first relaxed halfway along, in up to 5 of the roomiest ways past the atoms in between. Only hops that may bear on a barrier, and a few more, get a band, by one of those ways. Another way gets one only if its middle lies below that band's top, so a lower way can be missed. A band starts with 5 to 9 images between its ends, and has springs of 1 eV/Å² and the improved tangent. FIRE moves it to 0.3 eV/Å or for 25 steps, and then, with its top image climbing and looser limits for the others, to 0.04 eV/Å or for 80 steps. A band that passes a resting place is split there. A top image that hasn't settled is then moved on its own, by BFGS. A hop is given up if its ends relax to other places, if over 0.12 eV/Å is left on its top image, or if an atom jumps over 2.2 Å between images. In a larger cell BFGS relaxes each form and saddle to 0.01 eV/Å or for 110 steps, with a saddle kept from moving along its unstable mode, or along its band if none is found. It counts as lost there if its fastest atom's distance to one of its 4 nearest neighbours changes by over 0.3 Å. Any band still running 120 minutes into the search is stopped, and so is any relaxation at 180 minutes.", "Fixed settings of the denser bands in PET-OMat: up to 12 hops that still have no saddle, and may decide the easiest path or the barrier that was asked for, get such bands from two starts, and keep the lower. Those have 7 to 35 images between their ends, whatever number the run has set, and springs of 5 eV/Å². FIRE moves them whole for up to 250 steps, and only then do their top images climb, by BFGS. They are given up 220 minutes into the search, and in this potential the search's other two limits on time are 180 minutes longer than usual.", "Fixed settings of DFT's correction of a hop: it takes up to 10 quasi-Newton steps, which start from the potential's force constants and move no atom over 0.2 Å. They end once the next is predicted to change the energy by under 0.02 eV, or 0.06 after the last that is allowed, and that change is added. A saddle whose first forces reach 0.15 eV/Å (rms) is also tested by a step off it, if any step is left. HSE06 takes its own such steps after the semilocal functional's, from that one's geometry and force constants wherever it has settled the cell.", "The remaining notes are on the crystal's structure and ground state.", "Tb is calculated as trivalent, with its 4f electrons held in the core, so their moment and levels are left out. Its PAW file is pslibrary's, regenerated with an added f projector that was set by agreement with VASP.", "Tb's filled 4f level can really lie above the anions' bands, and narrow the gap greatly.", "The gap in r²SCAN is usually too narrow, unless a real 4f level lies inside it."], "caution": "Some of these results are doubtful; see the notes after them.", "values": {"barrier_eV": 0.7, "path_crosses_the_crystal": "along b", "hops_calculated_in_DFT": [{"between": "two like forms of the interstitial", "atoms_move_by_Å": [3.26, 3.23, 1.55, 1.55], "saddle_above_the_lowest_form_eV": 0.7}, {"between": "two like forms of the interstitial", "atoms_move_by_Å": [3.23, 2.87, 1.55, 1.55], "saddle_above_the_lowest_form_eV": 0.91}], "neighbours_of_the_ion_that_moves_farthest": {"at_the_limiting_saddle": "1 Tb at 2.60 Å and 1 O at 2.79 Å", "nearest_other_atom_there": "Se at 2.87 Å", "nearest_Tb_there_had_they_not_moved": "2.55 Å", "nearest_Tb_when_it_is_on_its_lattice_site": "3 at 2.83 to 3.06 Å"}, "by_the_learned_potential_alone": {"barrier_without_size_correction_eV": null, "energies_along_the_limiting_hop_without_size_correction_eV": [0.0, 0.18, 0.44, 0.66, 0.75, 0.69, 0.47, 0.2, 0.0], "limiting_hop_bows_by_Å": 0.7}}, "structure": {"cell": {"a": 12.186, "b": 5.455, "c": 9.811, "beta": 90.62}, "sites": [["Tb", "2a", 0, 0, 0], ["Tb", "4i", 0.2876, 0, 0.8961], ["Tb", "4i", 0.4012, 0, 0.235], ["Se", "4i", 0.0923, 0, 0.3159], ["Cl", "2d", 0, 0.5, 0.5], ["Cl", "4i", 0.1641, 0, 0.6497], ["O", "4i", 0.2257, 0, 0.2843], ["O", "8j", 0.0563, 0.2375, 0.2048], ["O", "8j", 0.1441, 0.2543, 0.9408]], "relaxed_in": "r²SCAN", "starting_structure": "a calculated one from the Materials Project"}, "ground_state": {"method": "r²SCAN", "program": "our DFT code", "energy_above_hull_meV_per_atom": 1, "magnetic_order_without_4f_moments": "none"}, "notes_on_the_results": {"notes": ["The supercell has 60 atoms and repeats every 9.8 Å, with the crystal's lattice held. The interstitial is made by adding Cl⁻, against a uniform background charge, so no polaron goes with it. The lattice is r²SCAN's, and HSE06's own could give another barrier. The potential has no notion of charge, so its own energies may be those of another charge.", "As the potential relaxes it in this supercell, without DFT, the interstitial is a pair of Cl atoms 3.09 Å apart, in place of one on a site of Cl1.", "The barrier isn't corrected for the strain between the defect and its periodic copies, which is often worth 0.1 eV. The potential's correction, from a cell of 300 atoms (15.7 Å), wasn't applied, since its energies shift there against each other by up to 0.24 eV, which is more than strain would explain, so the cell's size may matter more than usual. With the larger cell's energies, the potential's own barrier would go from 0.71 to 0.51 eV. No elastic band was run there, and its forms and saddles were only relaxed again, so one of them may have turned into another.", "For comparison, r²SCAN by our DFT code puts the limiting saddle 0.73 eV above the same form of the interstitial, in the same supercell, where HSE06 has 0.70.", "On the interstitial as r²SCAN had relaxed it, HSE06 found forces of 0.31 eV/Å (rms), and took 1 step, which moved atoms by up to 0.04 Å. On the saddle as r²SCAN had relaxed it, HSE06 found forces of 0.33 eV/Å (rms), and took 1 step, which moved atoms by up to 0.12 Å.", "Of 4 candidate hops, the potential has a finished band for each. With no correction for the cell's size, it has the limiting hop's top at 0.75 eV. The lowest hop that this calculation left to the potential is one in which 3 atoms move together, by 4.10, 1.55 and 1.55 Å, with its top at 0.97 eV.", "The potential's own barrier has no value, since the top of a hop that may decide the barrier changes from 0.75 to 0.51 eV between supercells of 60 and 300 atoms. Taken as they stand, its energies give 0.71 eV in this supercell."]}, "run_times": {"this_property": ["Our DFT code, HSE06 single point, 10 runs: from 61 s (20 atoms, 12 k-points) to 4.4 min (61 atoms, 1 k-point, charged cell) on 16 vCPUs (AMD EPYC), summing to 25 min.", "Our DFT code, r²SCAN single point, 8 runs: from 9 s (20 atoms, 12 k-points) to 21 s (61 atoms, 1 k-point, charged cell) on 4 vCPUs (AMD EPYC), summing to 2.5 min.", "The learned potential PET-OMat, relaxations and nudged elastic bands for an interstitial's hops, then single points of the smaller cell in MACE-MPA-0 (61 atoms, at least 4 paths, minima and saddles relaxed again with 301 atoms): 15 min on 16 vCPUs (AMD EPYC).", "The learned potential PET-OMat, finite-difference Hessian to precondition DFT's steps, 3 runs (61 atoms): 32 to 33 s each on 4 vCPUs (Intel Xeon), summing to 98 s.", "Together these used 11 vCPU-hours."]}}